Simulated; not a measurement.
{"formula": "Y3Ir2AuZn3", "space_group": "P-62m", "property": "orbital make-up of the electronic states", "method": {"name": "r²SCAN, with Löwdin's projections of the states", "program": "our DFT code", "known_error": "In our tests on 61 crystals, our DFT code and VASP agreed within 0.05 eV on a centre and 1 point on a share nine times in ten, but another choice of orbitals often changes a share by 10 to 60% of itself, and typically moves a centre by 0.1 eV, or by 0.3 for an early metal's d and 0.7 for a metal's p."}, "notes": ["Our DFT code projects the states on free atoms' orbitals, made orthogonal by Löwdin's method, and our own script averages over energy, so counts and shares are approximate.", "A shell's centre is the mean energy of the middle 80% of its filled states, over all its element's atoms, and its marks are the means around their 10% and 90% points. Its count includes its share of the bonds, so a formally empty shell has one too.", "In our tests against measurement (in arXiv:1505.05245 and arXiv:2007.11150), r²SCAN put the d states of Zn and Cd 1.6 to 3.2 eV too high.", "Energies are from the Fermi level, and states are counted down to −12 eV, or −17 for Y 4d and Zn 3d. A shell may have gaps between its marks, so its centre is a mean and needn't be a level. Weight in a distant band can pull a mark far out, and the centre too.", "Densities of states are of both spins, and are converged to about 5%, except beside narrow peaks and in dips. Those at the Fermi level are averaged over about 0.1 eV, so beside a steep edge they take in its tail.", "The rest of the states lies in shells that aren't named, such as most elements' outer s, or in no orbital, as between the atoms. Most metals' empty p shells aren't projected on, so their neighbours' counts and shares take in part of that weight.", "The d shell of Y is wide enough to take in part of the neighbours' states, so its weight in the filled states and at the Fermi level can be too high.", "These states are calculated without spin–orbit coupling, which would split Au 5d and Ir 5d."], "structure": {"cell": {"a": 7.237, "c": 3.852}, "sites": [["Y", "3f", 0.4111, 0, 0], ["Ir", "2d", "1/3", "2/3", 0.5], ["Au", "1a", 0, 0, 0], ["Zn", "3g", 0.7369, 0, 0.5]], "relaxed_in": "r²SCAN", "starting_structure": "a calculated one from the Open Quantum Materials Database"}, "values": {"filled_shells": {"Y 4d": {"electrons_per_atom": 2.3, "centre_eV": -2.73, "lower_mark_eV": -5.6, "upper_mark_eV": -0.4}, "Ir 5d": {"electrons_per_atom": 8.3, "centre_eV": -2.51, "lower_mark_eV": -3.7, "upper_mark_eV": -1.4}, "Au 5d": {"electrons_per_atom": 9.7, "centre_eV": -5.23, "lower_mark_eV": -6.6, "upper_mark_eV": -4.2}, "Zn 3d": {"electrons_per_atom": 10.0, "centre_eV": -7.36, "lower_mark_eV": -7.6, "upper_mark_eV": -7.0}}, "states_at_the_fermi_level_per_eV_per_atom": 0.5, "mean_states_per_eV_per_atom_in_ranges_from_the_fermi_level": {"−1.5 to 0 eV": 0.44, "−0.3 to 0 eV": 0.48, "0 to 0.3 eV": 0.59, "0 to 1.5 eV": 0.54}, "shares_at_the_fermi_level_percent": {"Y 4d": 47, "Ir 5d": 13, "Au 5d": 1, "the rest": 38}, "states_at_the_fermi_level_per_eV_per_atom_of_its_element": {"Y 4d": 0.71, "Ir 5d": 0.3, "Au 5d": 0.048, "Zn 3d": 0.005}}, "ground_state": {"method": "r²SCAN", "program": "our DFT code", "energy_above_hull_meV_per_atom": 8, "magnetic_order": "none"}, "notes_on_the_results": {"notes": ["Within 1.5 eV of the Fermi level the density of states, per eV and atom and averaged over about 0.1 eV, is highest (0.70) at +0.55 eV. Within 1.5 eV of the Fermi level it is lowest (0.22) at −0.75 eV."]}, "run_times": {"this_property": ["Our DFT code, r²SCAN single point with density of states (9 atoms, 324 k-points, 2,057-point k-mesh for the density of states): 23 s on 16 vCPUs (AMD EPYC)."]}}